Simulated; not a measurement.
{"formula": "SrMgCr(PO4)2", "space_group": "P-1", "property": "orbital make-up of the electronic states", "method": {"name": "r²SCAN+U (U = 1 eV on Cr), with Löwdin's projections of the states", "program": "our DFT code", "known_error": "In our tests on eleven compounds of Cr to Ni, VASP's U, which acts on other orbitals than our DFT code's, gave the d states 1 to 9 points more of the valence edge, in one made the lowest empty state another band's, and moved the d states' centre up by up to 0.4 eV and the anion's p down by up to 0.6 in the five where those were compared, while another choice of orbitals often changes a share by 10 to 60% of itself."}, "notes": ["Our DFT code projects the states on free atoms' orbitals, made orthogonal by Löwdin's method, and our own script averages over energy, so counts and shares are approximate.", "A shell's centre is the mean energy of the middle 80% of its filled states, over all its element's atoms, and its marks are the means around their 10% and 90% points. Its count includes its share of the bonds, so a formally empty shell has one too.", "What a shell has below the lowest energy that is counted, as in the 2s bands of N, O and F, is left out, so its count can be short.", "Energies are from the valence-band top, and states are counted down to −12 eV. A shell may have gaps between its marks, so its centre is a mean and needn't be a level. Weight in a distant band can pull a mark far out, and the centre too.", "The U lowers the filled states of the shell that it acts on and raises the empty ones, so these figures depend on its size.", "The shares of the highest filled and the lowest empty state are means over any states that are degenerate with them. Those within 0.3 eV can differ, since a flatter band nearby can outweigh that state.", "The rest of the states lies in shells that aren't named, such as most elements' outer s, or in no orbital, as between the atoms. Most metals' empty p shells aren't projected on, so their neighbours' counts and shares take in part of that weight.", "The empty d shell of Sr is projected on for the shares, and not for the counts.", "The d shell of Sr is wide enough to take in part of the neighbours' states, so its weight in the filled states can be too high.", "The remaining notes are on the crystal's structure and ground state.", "In our tests on oxides, the gap in r²SCAN with a U missed measured ones by 0.5 eV on average, and was about as often too wide as too narrow.", "r²SCAN+U can choose the wrong magnetic order, or give one to a crystal that really has none."], "caution": "The crystal's structure or ground state is in some doubt; see the notes after the results.", "structure": {"cell": {"a": 5.649, "b": 6.592, "c": 9.251, "alpha": 109.32, "beta": 102.17, "gamma": 98.69}, "sites": [["Sr", "2i", 0.2341, 0.2033, 0.4415], ["Mg", "2i", 0.5052, 0.4187, 0.1485], ["Cr", "2i", 0.1392, 0.8537, 0.0441], ["P", "2i", 0.1165, 0.5781, 0.2614], ["P", "2i", 0.3402, 0.0246, 0.7951], ["O", "2i", 0.121, 0.9311, 0.8486], ["O", "2i", 0.1303, 0.411, 0.0997], ["O", "2i", 0.1352, 0.4777, 0.7043], ["O", "2i", 0.1593, 0.8086, 0.2539], ["O", "2i", 0.2488, 0.9895, 0.6208], ["O", "2i", 0.3407, 0.5581, 0.3797], ["O", "2i", 0.4544, 0.1069, 0.1773], ["O", "2i", 0.4554, 0.2731, 0.904]], "relaxed_in": "r²SCAN+U (U = 1 eV on Cr)", "starting_structure": "a calculated one from the Materials Project"}, "values": {"filled_shells": {"Cr 3d": {"electrons_per_atom": 4.4, "centre_eV": -1.78, "lower_mark_eV": -6.3, "upper_mark_eV": -0.1}, "P 3p": {"electrons_per_atom": 1.0, "centre_eV": -7.67, "lower_mark_eV": -8.5, "upper_mark_eV": -5.4}, "O 2p": {"electrons_per_atom": 5.1, "centre_eV": -5.39, "lower_mark_eV": -8.6, "upper_mark_eV": -3.2}}, "shares_within_0.3_eV_of_the_valence_band_top_percent": {"Cr 3d": 75, "O 2p": 17, "P 3p": 1, "the rest": 8}, "shares_within_0.3_eV_of_the_conduction_band_bottom_percent": {"Cr 3d": 73, "O 2p": 14, "P 3p": 2, "Sr 4d": 1, "the rest": 10}, "shares_of_the_highest_filled_state_percent": {"Cr 3d": 72, "O 2p": 19, "the rest": 8}, "shares_of_the_lowest_empty_state_percent": {"Cr 3d": 73, "O 2p": 13, "P 3p": 2, "Sr 4d": 1, "the rest": 10}}, "ground_state": {"method": "r²SCAN+U", "program": "our DFT code", "energy_above_hull_meV_per_atom": 30, "magnetic_order": "antiferromagnetic"}, "notes_on_the_results": {"notes": ["The remaining notes are on the crystal's structure and ground state.", "The electrons with a U may settle in several states, and this is the lowest that a search found in this cell."]}, "run_times": {"this_property": ["Our DFT code, r²SCAN+U single point with density of states, 2 runs (26 atoms, 60 k-points, 693-point k-mesh for the density of states, spin-polarised): 8.0 to 11 min each on 16 vCPUs (AMD EPYC).", "Of these, the runs added for the analysis of the shells (methods run: r²SCAN+U) used 2.1 vCPU-hours.", "Of these, the runs added for the analysis of the band edges (methods run: r²SCAN+U) used 2.8 vCPU-hours.", "A calculation may also rest on runs that weren't added for it."]}}